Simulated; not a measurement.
{"formula": "ScCrO3", "space_group": "Pnma", "property": "Raman spectrum", "method": {"name": "harmonic modes at Γ, from force constants by displacements in r²SCAN+U, and Raman tensors by perturbation theory in PBEsol, with Placzek's formula for a powder's areas at 532 nm and 300 K, off resonance", "program": "The DFT code, with our own scripts for the modes, their symmetries and their areas", "known_error": "In our tests on 11 magnets with a gap, ten of them with a U, half of 62 measured Raman lines were met within 1.2%, and nine in ten within 3.8%."}, "notes": ["Strongest means of largest area. Widths aren't calculated, and a narrow line may stand taller.", "At third order the DFT code takes a magnet only in a GGA without a U, whose gap is usually far too narrow, and the response may then be several times too large. So the lines' areas, the permittivity and any longitudinal frequency are unsettled, and nothing that rests on them counts as a value.", "Only a few kinds of bond are examined in naming a mode's motion, so it may also stretch others.", "Scattering by magnons is left out.", "The remaining notes are on the crystal's structure and ground state.", "In our tests on oxides, the gap in r²SCAN with a U missed measured ones by 0.5 eV on average, and was about as often too wide as too narrow.", "r²SCAN+U can choose the wrong magnetic order, or give one to a crystal that really has none."], "caution": "Some of these results are doubtful; see the notes after them.", "values": {"lines_allowed_by_symmetry": 24, "strongest_line_cm-1": null, "strongest_line_percent_of_area": null, "strongest_line_efficiency_1e-9_per_cm_per_sr": null, "total_efficiency_1e-9_per_cm_per_sr": null, "lines": [{"frequency_cm-1": 154, "symmetry": "B1g", "area_percent_of_strongest": null, "kinetic_energy_and_motion": "O 67%, Sc 33%"}, {"frequency_cm-1": 164, "symmetry": "B3g", "area_percent_of_strongest": null, "kinetic_energy_and_motion": "Sc 64%, O 36%; stretches Sc–O"}, {"frequency_cm-1": 197, "symmetry": "B2g", "area_percent_of_strongest": null, "kinetic_energy_and_motion": "Sc 89%"}, {"frequency_cm-1": 198, "symmetry": "Ag", "area_percent_of_strongest": null, "kinetic_energy_and_motion": "Sc 86%; stretches Sc–O"}, {"frequency_cm-1": 218, "symmetry": "Ag", "area_percent_of_strongest": null, "kinetic_energy_and_motion": "O 53%, Sc 47%"}, {"frequency_cm-1": 300, "symmetry": "B1g", "area_percent_of_strongest": null, "kinetic_energy_and_motion": "O 62%, Sc 38%; stretches Sc–O"}, {"frequency_cm-1": 310, "symmetry": "B2g", "area_percent_of_strongest": null, "kinetic_energy_and_motion": "Sc 82%, O 18%; stretches Sc–O"}, {"frequency_cm-1": 340, "symmetry": "Ag", "area_percent_of_strongest": null, "kinetic_energy_and_motion": "O 54%, Sc 46%"}, {"frequency_cm-1": 354, "symmetry": "B3g", "area_percent_of_strongest": null, "kinetic_energy_and_motion": "O 66%, Sc 34%"}, {"frequency_cm-1": 366, "symmetry": "Ag", "area_percent_of_strongest": null, "kinetic_energy_and_motion": "O 84%, Sc 16%; stretches Sc–O"}, {"frequency_cm-1": 378, "symmetry": "B2g", "area_percent_of_strongest": null, "kinetic_energy_and_motion": "O 81%, Sc 19%; stretches Sc–O"}, {"frequency_cm-1": 412, "symmetry": "B2g", "area_percent_of_strongest": null, "kinetic_energy_and_motion": "O 94%"}, {"frequency_cm-1": 447, "symmetry": "B1g", "area_percent_of_strongest": null, "kinetic_energy_and_motion": "O 81%, Sc 19%; stretches Sc–O and Cr–O"}, {"frequency_cm-1": 490, "symmetry": "Ag", "area_percent_of_strongest": null, "kinetic_energy_and_motion": "O 95%; stretches Sc–O"}, {"frequency_cm-1": 495, "symmetry": "B3g", "area_percent_of_strongest": null, "kinetic_energy_and_motion": "O 99%; stretches Sc–O"}, {"frequency_cm-1": 520, "symmetry": "Ag", "area_percent_of_strongest": null, "kinetic_energy_and_motion": "O 100%; stretches Sc–O"}, {"frequency_cm-1": 533, "symmetry": "B2g", "area_percent_of_strongest": null, "kinetic_energy_and_motion": "O 97%; stretches Sc–O"}, {"frequency_cm-1": 546, "symmetry": "B3g", "area_percent_of_strongest": null, "kinetic_energy_and_motion": "O 100%; stretches Cr–O"}, {"frequency_cm-1": 586, "symmetry": "B2g", "area_percent_of_strongest": null, "kinetic_energy_and_motion": "O 99%; stretches Sc–O"}, {"frequency_cm-1": 589, "symmetry": "B1g", "area_percent_of_strongest": null, "kinetic_energy_and_motion": "O 100%; stretches Cr–O"}, {"frequency_cm-1": 607, "symmetry": "Ag", "area_percent_of_strongest": null, "kinetic_energy_and_motion": "O 100%; stretches Cr–O"}, {"frequency_cm-1": 654, "symmetry": "B1g", "area_percent_of_strongest": null, "kinetic_energy_and_motion": "O 90%; stretches Cr–O"}, {"frequency_cm-1": 707, "symmetry": "B3g", "area_percent_of_strongest": null, "kinetic_energy_and_motion": "O 100%; stretches Cr–O"}, {"frequency_cm-1": 714, "symmetry": "B2g", "area_percent_of_strongest": null, "kinetic_energy_and_motion": "O 100%; stretches Cr–O"}], "optical_modes_by_where_symmetry_allows_them": {"Raman": "7Ag + 5B1g + 7B2g + 5B3g", "infrared": "9B1u + 7B2u + 9B3u", "neither Raman nor infrared": "8Au"}, "mean_electronic_permittivity_in_PBEsol": null}, "structure": {"cell": {"a": 5.359, "b": 7.403, "c": 5.026}, "sites": [["Sc", "4c", 0.0718, 0.25, 0.4748], ["Cr", "4a", 0, 0, 0], ["O", "4c", 0.4395, 0.25, 0.6388], ["O", "8d", 0.1911, 0.5701, 0.6847]], "relaxed_in": "r²SCAN+U (U = 1 eV on Cr)", "starting_structure": "a calculated one from the Materials Project"}, "ground_state": {"method": "r²SCAN+U", "program": "dft", "energy_above_hull_meV_per_atom": 23, "magnetic_order": "antiferromagnetic"}, "notes_on_the_results": {"notes": ["By the unsettled areas, the line of largest area, at 520 cm⁻¹ and of symmetry Ag, has an efficiency of 726 × 10⁻⁹ per cm and steradian, and 25% of the area of all the lines. Together, they have 2849 × 10⁻⁹ per cm and steradian.", "The line at 533 cm⁻¹ is 68% as strong as the strongest, so the calculation's error could make them change places.", "In the vibration at 520 cm⁻¹, with the largest move of an atom taken as 0.1 Å, the first-order changes of length include −0.02 to +0.06 Å for Cr–O (1.96 to 2.00 Å long, and changing most at 1.96) and −0.08 to +0.08 Å for Sc–O (2.07 to 2.35 Å long, and changing most at 2.07).", "For the three strongest lines by the unsettled areas, the sites with at least 15% of the kinetic energy are: O2 (78%) and O1 (21%) in the Ag line at 520 cm⁻¹; O2 (57%) and O1 (40%) in the B2g line at 533 cm⁻¹; O1 (68%) and O2 (27%) in the Ag line at 490 cm⁻¹. An element's sites are numbered in the structure's order.", "With a least direct gap of only 1.29 eV in PBEsol, the Raman strengths are rough, and in our test a gap of 1.2 eV gave ZnO the wrong strongest line. They grow fast as a gap narrows, so any error in the gap shows in them, and a laser of 2.33 eV that is near the real gap, or above it, gives other strengths, by resonance.", "A separate calculation of its harmonic spectrum, by frozen waves, found no imaginary mode at its own wavevectors."]}, "run_times": {"this_property": ["r²SCAN+U finite-difference Γ-point phonons with their ground state (20 atoms, 72 k-points, spin-polarised): 13 min on 16 vCPUs (AMD EPYC).", "PBEsol single point (20 atoms, 54 k-points, spin-polarised): 12 s on 4 vCPUs (AMD EPYC).", "PBEsol single point (20 atoms, 200 k-points, spin-polarised): 15 s on 16 vCPUs (AMD EPYC).", "PBEsol DFPT Raman tensors and χ⁽²⁾ with their ground state (20 atoms, 75 k-points, 144-point k-mesh for the field's response in a reduced basis, spin-polarised): 30 min on 16 vCPUs (AMD EPYC).", "PBEsol single point with band energies, 3 runs (20 atoms, 200 k-points, spin-polarised): from 13 s (bands at 49 k-points) to 24 s (bands at 111 k-points) on 16 vCPUs (AMD EPYC), summing to 51 s.", "Together these used 12 vCPU-hours."]}}